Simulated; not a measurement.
{"formula": "Na3Co2SbO6", "space_group": "C2/m", "property": "electric field gradients and quadrupole couplings", "method": {"name": "r²SCAN+U (U = 2.3 eV on Co)", "program": "dft", "known_error": "In our tests on 74 crystals, none a known magnet or with a U, 83 quadrupole couplings lay typically 10% from the measured ones, but small ones can be far off, and in four salts with nearly degenerate d orbitals Fe's Mössbauer splittings were mostly 1.6 to 3 times too large."}, "notes": ["The gradients are for atoms at rest. Vzz is the tensor's principal value of largest size. A coupling is the size of eQVzz/h, for the isotope's tabulated quadrupole moment Q (Stone, IAEA, INDC(NDS)-0833, 2021). A site's number counts its element's sites in the structure's order.", "Spin–orbit coupling is left out, which can move the gradients at and beside Sb. In our tests it moved some heavy elements' by next to nothing, and Bi's in Bi₂Se₃ by over half.", "The gradients are those of the magnetic state, whose order, uneven filling of the orbitals or slight distortion can give a site a gradient or an asymmetry that the structure's symmetry forbids. Where it makes a site's atoms differ, the largest is given. An NQR line leaves out the hyperfine field of that order, which would split it.", "The remaining notes are on the crystal's structure and ground state.", "In our tests on oxides, the gap in r²SCAN with a U missed measured ones by 0.5 eV on average, and was about as often too wide as too narrow.", "r²SCAN+U can choose the wrong magnetic order, or give one to a crystal that really has none."], "caution": "The crystal's structure or ground state is in some doubt; see the notes after the results.", "values": {"sites": {"Na1": {"Vzz_1e21_V_per_m2": -1.27, "asymmetry": 0.57, "isotope": "23Na", "quadrupole_coupling_size_MHz": 3.18, "highest_NQR_line_MHz": 1.67}, "Na2": {"Vzz_1e21_V_per_m2": -1.03, "asymmetry": 0.08, "isotope": "23Na", "quadrupole_coupling_size_MHz": 2.59, "highest_NQR_line_MHz": 1.3}, "Co": {"Vzz_1e21_V_per_m2": 10.1, "asymmetry": 0.07, "isotope": "59Co", "quadrupole_coupling_size_MHz": 103, "highest_NQR_line_MHz": 22.1}, "Sb": {"Vzz_1e21_V_per_m2": 2.81, "asymmetry": 0.37, "Vzz_axis": "at 54° to its shortest bond (to O)", "isotope": "121Sb", "quadrupole_coupling_size_MHz": 37.0, "highest_NQR_line_MHz": 10.8}, "O1": {"Vzz_1e21_V_per_m2": 6.57, "asymmetry": 0.09, "isotope": "17O", "quadrupole_coupling_size_MHz": 4.07, "highest_NQR_line_MHz": 1.22}, "O2": {"Vzz_1e21_V_per_m2": 6.43, "asymmetry": 0.07, "isotope": "17O", "quadrupole_coupling_size_MHz": 3.98, "highest_NQR_line_MHz": 1.19}}}, "structure": {"cell": {"a": 5.376, "b": 9.295, "c": 5.617, "beta": 108.65}, "sites": [["Na", "2a", 0, 0, 0], ["Na", "4g", 0, 0.3261, 0], ["Co", "4h", 0, 0.1662, 0.5], ["Sb", "2d", 0, 0.5, 0.5], ["O", "4i", 0.2546, 0, 0.7052], ["O", "8j", 0.2259, 0.3426, 0.7061]], "relaxed_in": "r²SCAN+U (U = 2.3 eV on Co)", "starting_structure": "a calculated one from the Materials Project"}, "ground_state": {"method": "r²SCAN+U", "program": "dft", "energy_above_hull_meV_per_atom": 0, "magnetic_order": "ferromagnetic", "kind_of_order_is_decided_in_this_method": false}, "notes_on_the_results": {"notes": ["By Löwdin's projections, Sb's p orbital along the axis of Vzz holds 0.62 electrons, and the two across it 0.62 each on average. These counts move charge from anions to cations, so they compare only between sites with like neighbours, and to about 0.03 electron. In our tests an imbalance of under 0.2 electron followed the gradient poorly.", "The remaining notes are on the crystal's structure and ground state.", "The magnetic order is undecided, since the lowest states are too close to rank with confidence.", "The gap depends on the order: in r²SCAN+U and on the same k-points, another state, with opposed spins and no net moment, has a gap that is 0.05 eV wider.", "The electrons with a U may settle in several states, and this is the lowest that a search found in this cell."]}, "run_times": {"this_property": ["r²SCAN+U single point with electric field gradients (12 atoms, 288 k-points, spin-polarised): 19 s on 16 vCPUs (AMD EPYC).", "r²SCAN+U single point (12 atoms, 288 k-points, spin-polarised): 21 s on 16 vCPUs (AMD EPYC).", "Together these used 11 vCPU-minutes."]}}